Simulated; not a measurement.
{"formula": "Ca2CuAl", "space_group": "Amm2", "property": "plasma frequency and Fermi velocity", "method": {"name": "r²SCAN", "program": "The DFT code and BoltzTraP2 26.3.1", "known_error": "In our tests on 28 metals, its plasma frequencies missed the measured ones by 13% in the median and were mostly too high, most of all in the magnets Fe and FeSn, at 1.7 and 2.6 times the measured."}, "notes": ["BoltzTraP2 interpolated the bands from 808 irreducible k-points. The sums over the Fermi surface are at 300 K, without spin–orbit coupling. The plasma frequency is Drude's, unscreened. All electrons are taken to have one mean free path λ, which isn't calculated. Correlations that make electrons heavier are left out."], "structure": {"cell": {"a": 4.294, "b": 4.639, "c": 10.598}, "sites": [["Ca", "2a", 0, 0, 0], ["Ca", "2b", 0.5, 0, 0.2898], ["Cu", "2a", 0, 0, 0.6991], ["Al", "2b", 0.5, 0, 0.5946]], "relaxed_in": "r²SCAN", "starting_structure": "a calculated one from the Alexandria database"}, "values": {"plasma_frequency_eV": 4.73, "rms_fermi_velocity_1e5_m_per_s": 5.69, "resistivity_times_mean_free_path_1e-16_ohm_m2": 13.4, "lowest_plasma_frequency_eV": 2.96, "highest_plasma_frequency_eV": 6.16, "resistivity_times_mean_free_path_along_best_axis_1e-16_ohm_m2": 8.79, "resistivity_times_mean_free_path_along_worst_axis_1e-16_ohm_m2": 30.4}, "ground_state": {"method": "r²SCAN", "program": "dft", "energy_above_hull_meV_per_atom": 79, "magnetic_order": "none"}, "notes_on_the_results": {"notes": ["The plasma frequency is 6.16 eV along a, 4.50 along b and 2.96 along c, with a root mean square of 4.73. On their own k-mesh, these sums have 0.70 states per eV and atom at the Fermi level.", "The resistivity times λ is 8.79 × 10⁻¹⁶ Ω m² along a, 12.8 along b and 30.4 along c, with a harmonic mean of 13.4."]}, "run_times": {"this_property": ["r²SCAN single point with band energies, 4 runs (4 atoms, 400 k-points): from 29 s (bands at 125 k-points) to 38 s (bands at 320 k-points) on 4 vCPUs (Intel Xeon), summing to 2.2 min.", "r²SCAN single point with band energies (4 atoms, 400 k-points, bands at 808 k-points): 6 s on 16 vCPUs (AMD EPYC).", "BoltzTraP2, band interpolation and Boltzmann transport, 3 runs (4 atoms, 4 bands): from 9 s (125 irreducible k-points) to 12 s (808 irreducible k-points) on 4 vCPUs (AMD EPYC), summing to 32 s.", "Together these used 13 vCPU-minutes."]}}